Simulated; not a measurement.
{"formula": "Ba4AsPO", "space_group": "Cmcm", "property": "band gap under pressure", "method": {"name": "r²SCAN+rVV10, from cells of slightly less and more volume with the shape and atoms relaxed, at 0 K", "program": "dft", "known_error": "In our tests of r²SCAN on nine mostly stiff crystals without moments, the gap's dE/d ln V was on average 1.0 eV from the measured one and its dE/dP 7 meV per GPa, though a soft crystal's error per GPa can be many times that."}, "caution": "The crystal's structure or ground state is in some doubt; see the notes after the results.", "values": {"gap_slope_with_pressure_meV_per_GPa": -35.1, "gap_slope_with_log_volume_eV": 1.57, "least_direct_gap_slope_with_log_volume_eV": 1.57, "hydrostatic_bulk_modulus_GPa": 44.7}, "structure": {"cell": {"a": 7.232, "b": 17.072, "c": 7.236}, "sites": [["Ba", "4c", 0, 0.0708, 0.25], ["Ba", "4c", 0, 0.4232, 0.25], ["Ba", "8d", 0.25, 0.25, 0], ["As", "4c", 0, 0.6135, 0.25], ["P", "4c", 0, 0.8847, 0.25], ["O", "4c", 0, 0.2551, 0.25]], "relaxed_in": "r²SCAN+rVV10", "starting_structure": "a calculated one from the Alexandria database"}, "ground_state": {"method": "r²SCAN+rVV10", "program": "dft", "energy_above_hull_meV_per_atom": 8, "band_gap_eV": 0.93, "magnetic_order": "none"}, "notes_on_the_results": {"notes": ["With 2% less and more volume (steps of 0.02 in ln V), and the shape and atoms relaxed, the pressure changes by +0.93 and −0.85 GPa, which is a bulk modulus of 44.7 GPa. Each 1% of volume changes a by 0.30%, b by 0.40% and c by 0.31%.", "The r²SCAN+rVV10 gap changes by −32 meV when squeezed and by +30 meV when stretched, so dE/d ln V is 1.57 eV and dE/dP is −35.1 meV per GPa.", "The gap stays direct, so the least direct gap has nearly the same slope.", "The remaining notes are on the crystal's structure and ground state.", "At its size, the gap in r²SCAN+rVV10 is typically 20 to 40% too narrow, by our tests, and can be under half the real one."]}, "run_times": {"this_property": ["r²SCAN+rVV10 relaxation in a fixed cell, 6 runs (14 atoms, 90 k-points): from 15 s (2 steps) to 24 s (4 steps) on 16 vCPUs (AMD EPYC), summing to 1.8 min.", "r²SCAN+rVV10 single point with band energies, 3 runs (14 atoms, 24 k-points, bands at 31 k-points): 7 to 9 s each on 16 vCPUs (AMD EPYC), summing to 23 s.", "Together these used 35 vCPU-minutes."]}}